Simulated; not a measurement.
{"material": "amorphous B₀.₉P₀.₁O₁.₆ on Si", "family": "amorphous insulators on silicon, germanium and other cubic channels", "design": {"channel": "Si", "host": "B", "guest": "P", "share": 0.1, "nitrogen": 0}, "what": "one periodic stack of amorphous B₀.₉P₀.₁O₁.₆ and Si(001), with two interfaces", "formula": "B49O102P5Si88", "method": "A stack is periodic, with two abrupt interfaces on Si(001), and has no native oxide, interlayer, hydrogen or fixed charge. The insulator has just enough extra anions to take the electrons of the faces' cut bonds. The insulator was melted and quenched between the faces by the learned potential PET-MAD, with every mass set to 25 u, under restraints that keep the channel whole, its back bonds free of anions, the anions apart and the film unpolarised. Then r²SCAN relaxed it for up to about eight steps at one k-point, with the channel's inner planes held, and lined up the two sides by the potentials at their atoms. The insulator's edges are medians over 5 cells of the glass alone, which PET-MAD quenched and r²SCAN relaxed. They are from PBE0 with 1/ε∞ of exact exchange, in one snapshot of PET-MAD's zero-point and 300 K vibrations. The channel's edges are HSE06's at r²SCAN's lattice, with the valence edge raised as spin–orbit coupling raises r²SCAN's. The code is our DFT code, but for the channel's lattice and spin–orbit shift and the glass's ε∞, which are VASP's.", "check_against_measurements": {"summary": "This method failed its check, against internal photoemission from one group on 12 channels and photoemission from seven groups on silicon. Between channels, a change in the insulator's conduction edge over the channel's valence edge was 0.68 eV off (root mean square), where 0.5 was allowed and predicting no change gives 0.70. A change of insulator was 0.69 eV off for electrons, against 0.64, and 0.87 for holes, against 0.92. Without silica, both were about twice as far off as predicting no change. Against internal photoemission, the conduction edges of insulators other than silica lay 0.5 eV too low on silicon, on average, and 0.5 eV too high on germanium. Barriers for holes were 0.7 eV too high on average, and Al₂O₃'s and HfO₂'s on silicon 0.9 to 2.3 eV too high. Nine of the alloy channels weren't compared, SiGe among them. The channel's gap, which the barrier for electrons subtracts, is unchecked, as are the density, the permittivity and the bonds.", "properties": {}}, "caveats": ["The potential feels no long-range field, and it sets where the ions near the interface end up, and so the interface's dipole. Melting eight pairs again in r²SCAN moved their mean barriers by up to 0.7 eV, and the standard errors leave that out.", "A stack has a gap if r²SCAN gives it over 0.3 eV at its one k-point. The others are averaged in, and the mean is unsound if they are the majority.", "By our own rule, a cell is partly crystallised if its cations' strongest Bragg peak is over half a perfect crystal's. Glassy ones have 0.15 to 0.4 of it, and some lie between.", "The hybrid's gaps of these glasses can miss those of real films by about 2 eV either way. Silica's is 9.9 eV against a measured 8.9 (Afanas'ev and Stesmans, 2000)."], "this_stack": {"electron_barrier_ev": 4.411, "hole_barrier_ev": 4.988, "r2scan_gap_at_one_k_point_ev": 0.078}, "mean_of_all_stacks": {"electron_barrier_ev": 4.052, "hole_barrier_ev": 5.343, "percent_with_a_gap": 70.0}, "partly_crystallised": false, "strongest_bragg_peak_of_the_cations": 0.234, "mean_atom_of_the_channel_faces": {"bonds_to_insulator_anions": 2.125, "bonds_to_insulator_cations": 0.0, "bonds_along_the_face": 0.0, "share_with_under_four_bonds": 0.0}, "largest_force_left_ev_angstrom": 0.149, "quench_ps": 13.8, "structure_from_learned_potential": {"lattice_angstrom": [[10.88, 0.0, 0.0], [0.0, 10.88, 0.0], [0.0, 0.0, 33.526]], "sites_fractional": [["Si", 0.945, 0.9633, 0.405], ["Si", 0.2699, 0.2513, 0.3994], ["Si", 0.021, 0.5247, 0.4074], ["Si", 0.2352, 0.7259, 0.4066], ["Si", 0.504, 0.041, 0.4255], ["Si", 0.7351, 0.2165, 0.4061], ["Si", 0.5443, 0.5457, 0.4045], ["Si", 0.7453, 0.7543, 0.3929], ["Si", 0.1211, 0.372, 0.3668], ["Si", 0.3921, 0.1096, 0.365], ["Si", 0.1206, 0.8753, 0.3705], ["Si", 0.3793, 0.6244, 0.365], ["Si", 0.6372, 0.3795, 0.3694], ["Si", 0.8635, 0.1122, 0.3615], ["Si", 0.6127, 0.8827, 0.3596], ["Si", 0.8828, 0.6221, 0.3622], ["Si", 0.9964, 0.247, 0.3257], ["Si", 0.2485, 0.9967, 0.327], ["Si", 0.0053, 0.7538, 0.3245], ["Si", 0.2493, 0.497, 0.3255], ["Si", 0.5072, 0.2526, 0.3267], ["Si", 0.7428, 0.995, 0.3206], ["Si", 0.4951, 0.7498, 0.3228], ["Si", 0.7537, 0.4973, 0.3244], ["Si", 0.125, 0.125, 0.2839], ["Si", 0.375, 0.375, 0.2839], ["Si", 0.125, 0.625, 0.2839], ["Si", 0.375, 0.875, 0.2839], ["Si", 0.625, 0.125, 0.2839], ["Si", 0.875, 0.375, 0.2839], ["Si", 0.625, 0.625, 0.2839], ["Si", 0.875, 0.875, 0.2839], ["Si", 0.0, 0.0, 0.2434], ["Si", 0.25, 0.25, 0.2434], ["Si", 0.0, 0.5, 0.2434], ["Si", 0.25, 0.75, 0.2434], ["Si", 0.5, 0.0, 0.2434], ["Si", 0.75, 0.25, 0.2434], ["Si", 0.5, 0.5, 0.2434], ["Si", 0.75, 0.75, 0.2434], ["Si", 0.125, 0.375, 0.2028], ["Si", 0.375, 0.125, 0.2028], ["Si", 0.125, 0.875, 0.2028], ["Si", 0.375, 0.625, 0.2028], ["Si", 0.625, 0.375, 0.2028], ["Si", 0.875, 0.125, 0.2028], ["Si", 0.625, 0.875, 0.2028], ["Si", 0.875, 0.625, 0.2028], ["Si", 0.0, 0.25, 0.1623], ["Si", 0.25, 0.0, 0.1623], ["Si", 0.0, 0.75, 0.1623], ["Si", 0.25, 0.5, 0.1623], ["Si", 0.5, 0.25, 0.1623], ["Si", 0.75, 0.0, 0.1623], ["Si", 0.5, 0.75, 0.1623], ["Si", 0.75, 0.5, 0.1623], ["Si", 0.125, 0.125, 0.1217], ["Si", 0.375, 0.375, 0.1217], ["Si", 0.125, 0.625, 0.1217], ["Si", 0.375, 0.875, 0.1217], ["Si", 0.625, 0.125, 0.1217], ["Si", 0.875, 0.375, 0.1217], ["Si", 0.625, 0.625, 0.1217], ["Si", 0.875, 0.875, 0.1217], ["Si", 0.0037, 0.9957, 0.0804], ["Si", 0.2545, 0.2475, 0.0807], ["Si", 0.0015, 0.4961, 0.0818], ["Si", 0.2551, 0.7503, 0.0792], ["Si", 0.499, 0.9978, 0.0779], ["Si", 0.7541, 0.2442, 0.0804], ["Si", 0.5003, 0.4969, 0.0797], ["Si", 0.7537, 0.7435, 0.0815], ["Si", 0.1269, 0.3717, 0.042], ["Si", 0.3704, 0.1251, 0.036], ["Si", 0.1219, 0.8662, 0.0383], ["Si", 0.3797, 0.6241, 0.0373], ["Si", 0.6264, 0.3656, 0.0406], ["Si", 0.8783, 0.1184, 0.0388], ["Si", 0.6288, 0.8626, 0.0399], ["Si", 0.8826, 0.6209, 0.0409], ["Si", 0.023, 0.2305, 0.0], ["Si", 0.2178, 0.0164, 0.998], ["Si", 0.0, 0.7362, 0.9937], ["Si", 0.2202, 0.5238, 0.0021], ["Si", 0.5199, 0.2325, 0.996], ["Si", 0.7878, 0.9529, 0.0027], ["Si", 0.5398, 0.7108, 0.9954], ["Si", 0.7453, 0.5032, 0.003], ["O", 0.4745, 0.5972, 0.5456], ["O", 0.7565, 0.2858, 0.5758], ["O", 0.1322, 0.6214, 0.4184], ["O", 0.3576, 0.2878, 0.7143], ["B", 0.8747, 0.9696, 0.8895], ["B", 0.9114, 0.4048, 0.9451], ["O", 0.7661, 0.0357, 0.8858], ["O", 0.9673, 0.095, 0.6219], ["O", 0.6402, 0.6014, 0.9896], ["O", 0.8343, 0.8265, 0.7867], ["O", 0.7233, 0.484, 0.8529], ["O", 0.4066, 0.6405, 0.8959], ["B", 0.2273, 0.4496, 0.9236], ["O", 0.3724, 0.9084, 0.8973], ["O", 0.8996, 0.8599, 0.9968], ["O", 0.8282, 0.2223, 0.4451], ["O", 0.2697, 0.5455, 0.5645], ["O", 0.3366, 0.1145, 0.8217], ["B", 0.335, 0.4083, 0.7223], ["O", 0.6144, 0.1415, 0.4225], ["O", 0.8444, 0.903, 0.7166], ["B", 0.415, 0.0202, 0.8293], ["O", 0.8444, 0.1058, 0.5037], ["O", 0.6788, 0.2964, 0.8153], ["B", 0.9826, 0.1578, 0.878], ["O", 0.5269, 0.9884, 0.7313], ["B", 0.3493, 0.6093, 0.5401], ["O", 0.6458, 0.6545, 0.4138], ["O", 0.9427, 0.654, 0.8793], ["O", 0.4177, 0.7393, 0.7672], ["B", 0.5792, 0.8275, 0.4723], ["B", 0.5007, 0.9638, 0.6456], ["O", 0.2783, 0.2025, 0.5031], ["O", 0.859, 0.4006, 0.8043], ["B", 0.1644, 0.3555, 0.7634], ["O", 0.7222, 0.0859, 0.7324], ["B", 0.3015, 0.145, 0.4673], ["P", 0.0667, 0.0767, 0.5894], ["O", 0.9696, 0.3045, 0.9616], ["O", 0.8925, 0.1006, 0.6917], ["O", 0.7252, 0.9665, 0.958], ["O", 0.6943, 0.7907, 0.4828], ["B", 0.29, 0.1984, 0.7337], ["O", 0.6305, 0.9497, 0.646], ["B", 0.5172, 0.5182, 0.5739], ["O", 0.5704, 0.4132, 0.8993], ["B", 0.5861, 0.3063, 0.9192], ["B", 0.1805, 0.2888, 0.8721], ["O", 0.6742, 0.826, 0.5844], ["O", 0.218, 0.8057, 0.6477], ["O", 0.6403, 0.4871, 0.573], ["B", 0.4703, 0.9882, 0.8965], ["B", 0.3168, 0.4634, 0.5917], ["O", 0.0542, 0.3614, 0.5701], ["B", 0.9703, 0.5324, 0.8796], ["O", 0.4105, 0.9091, 0.8112], ["O", 0.6105, 0.114, 0.989], ["O", 0.3048, 0.7755, 0.4467], ["O", 0.6208, 0.6222, 0.8973], ["O", 0.9589, 0.4577, 0.9126], ["P", 0.0931, 0.8657, 0.6363], ["B", 0.357, 0.2382, 0.8275], ["O", 0.006, 0.0709, 0.5484], ["O", 0.2688, 0.3111, 0.8442], ["O", 0.9487, 0.4759, 0.5206], ["B", 0.8118, 0.0244, 0.7159], ["B", 0.7511, 0.3931, 0.825], ["O", 0.8031, 0.4461, 0.9619], ["O", 0.6381, 0.7428, 0.7792], ["P", 0.8952, 0.7895, 0.7444], ["O", 0.4879, 0.5066, 0.4486], ["O", 0.1933, 0.2333, 0.758], ["O", 0.1034, 0.1936, 0.6751], ["B", 0.6194, 0.0459, 0.7581], ["O", 0.527, 0.0178, 0.9314], ["O", 0.5074, 0.2897, 0.9513], ["O", 0.553, 0.6471, 0.7232], ["O", 0.062, 0.3906, 0.783], ["O", 0.1361, 0.373, 0.505], ["O", 0.2733, 0.9531, 0.9581], ["B", 0.8784, 0.1235, 0.4649], ["O", 0.4405, 0.4631, 0.6005], ["B", 0.6999, 0.3824, 0.5758], ["B", 0.429, 0.0308, 0.7118], ["O", 0.1384, 0.9571, 0.5998], ["O", 0.9745, 0.7187, 0.9455], ["B", 0.571, 0.2434, 0.8029], ["B", 0.398, 0.42, 0.4522], ["O", 0.4797, 0.7757, 0.4899], ["B", 0.1524, 0.3084, 0.5883], ["B", 0.9315, 0.7421, 0.9084], ["B", 0.3561, 0.8356, 0.7839], ["O", 0.1718, 0.725, 0.716], ["O", 0.9565, 0.0398, 0.4474], ["O", 0.3796, 0.6983, 0.6839], ["O", 0.3662, 0.3538, 0.4189], ["B", 0.6384, 0.5047, 0.882], ["O", 0.8741, 0.8484, 0.8968], ["O", 0.8285, 0.619, 0.4824], ["O", 0.1952, 0.5741, 0.6576], ["O", 0.0708, 0.9611, 0.6716], ["O", 0.4186, 0.0112, 0.6705], ["O", 0.1618, 0.1787, 0.5894], ["O", 0.2353, 0.8497, 0.7735], ["B", 0.772, 0.848, 0.5608], ["O", 0.2519, 0.3632, 0.6034], ["O", 0.9616, 0.4819, 0.4497], ["O", 0.4062, 0.0797, 0.4612], ["O", 0.5107, 0.74, 0.9484], ["O", 0.0332, 0.8429, 0.7545], ["O", 0.9895, 0.7911, 0.6242], ["O", 0.4636, 0.2961, 0.8177], ["O", 0.1947, 0.3384, 0.9094], ["O", 0.4769, 0.9087, 0.6079], ["B", 0.249, 0.3253, 0.4994], ["B", 0.3623, 0.7432, 0.4818], ["O", 0.2176, 0.1689, 0.4372], ["B", 0.2874, 0.656, 0.9082], ["O", 0.2115, 0.5567, 0.9027], ["O", 0.984, 0.0338, 0.8855], ["O", 0.2397, 0.4442, 0.7464], ["B", 0.046, 0.4046, 0.5318], ["O", 0.8215, 0.7543, 0.5384], ["O", 0.5617, 0.1493, 0.7779], ["O", 0.1206, 0.1251, 0.9842], ["B", 0.7785, 0.7177, 0.5022], ["B", 0.9798, 0.4252, 0.8115], ["P", 0.2377, 0.686, 0.677], ["O", 0.499, 0.0376, 0.8608], ["O", 0.0188, 0.4805, 0.8457], ["O", 0.2725, 0.4559, 0.9621], ["O", 0.3251, 0.0799, 0.7296], ["O", 0.8168, 0.9658, 0.5575], ["O", 0.874, 0.2238, 0.8819], ["O", 0.5676, 0.9177, 0.4439], ["B", 0.4475, 0.6095, 0.7052], ["B", 0.6038, 0.8919, 0.61], ["O", 0.2997, 0.676, 0.5097], ["O", 0.243, 0.7606, 0.9254], ["O", 0.8469, 0.8502, 0.4144], ["B", 0.707, 0.8467, 0.7853], ["B", 0.2978, 0.874, 0.9277], ["B", 0.5382, 0.7154, 0.7575], ["B", 0.8836, 0.0441, 0.536], ["B", 0.1499, 0.8058, 0.7483], ["B", 0.5151, 0.6669, 0.9142], ["O", 0.3416, 0.4051, 0.4881], ["O", 0.4128, 0.4915, 0.7054], ["O", 0.6707, 0.2185, 0.9089], ["O", 0.6626, 0.9596, 0.7875], ["B", 0.6203, 0.0346, 0.957], ["O", 0.1151, 0.6239, 0.9931], ["P", 0.0128, 0.0973, 0.6697], ["B", 0.9146, 0.5272, 0.4848], ["B", 0.7678, 0.1604, 0.8909], ["O", 0.086, 0.2116, 0.8643]]}, "structure_after_r2scan": {"lattice_angstrom": [[10.88, 0.0, 0.0], [0.0, 10.88, 0.0], [0.0, 0.0, 33.526]], "sites_fractional": [["Si", 0.9435, 0.9669, 0.4058], ["Si", 0.2661, 0.2593, 0.4004], ["Si", 0.0218, 0.5347, 0.4091], ["Si", 0.2351, 0.733, 0.406], ["Si", 0.4945, 0.0625, 0.4265], ["Si", 0.7324, 0.2242, 0.4065], ["Si", 0.5438, 0.5518, 0.406], ["Si", 0.7489, 0.754, 0.3957], ["Si", 0.117, 0.3771, 0.3678], ["Si", 0.3889, 0.1176, 0.3655], ["Si", 0.1189, 0.8803, 0.3709], ["Si", 0.3788, 0.6273, 0.3658], ["Si", 0.6374, 0.3865, 0.3704], ["Si", 0.8611, 0.1157, 0.3627], ["Si", 0.6223, 0.874, 0.3576], ["Si", 0.8839, 0.6249, 0.3626], ["Si", 0.9958, 0.2479, 0.326], ["Si", 0.2489, 0.9987, 0.3271], ["Si", 0.0058, 0.7563, 0.3247], ["Si", 0.2496, 0.4985, 0.3259], ["Si", 0.509, 0.256, 0.327], ["Si", 0.7448, 0.9989, 0.3207], ["Si", 0.4933, 0.7489, 0.3226], ["Si", 0.7545, 0.4998, 0.3245], ["Si", 0.125, 0.125, 0.2839], ["Si", 0.375, 0.375, 0.2839], ["Si", 0.125, 0.625, 0.2839], ["Si", 0.375, 0.875, 0.2839], ["Si", 0.625, 0.125, 0.2839], ["Si", 0.875, 0.375, 0.2839], ["Si", 0.625, 0.625, 0.2839], ["Si", 0.875, 0.875, 0.2839], ["Si", 0.0, 0.0, 0.2434], ["Si", 0.25, 0.25, 0.2434], ["Si", 0.0, 0.5, 0.2434], ["Si", 0.25, 0.75, 0.2434], ["Si", 0.5, 0.0, 0.2434], ["Si", 0.75, 0.25, 0.2434], ["Si", 0.5, 0.5, 0.2434], ["Si", 0.75, 0.75, 0.2434], ["Si", 0.125, 0.375, 0.2028], ["Si", 0.375, 0.125, 0.2028], ["Si", 0.125, 0.875, 0.2028], ["Si", 0.375, 0.625, 0.2028], ["Si", 0.625, 0.375, 0.2028], ["Si", 0.875, 0.125, 0.2028], ["Si", 0.625, 0.875, 0.2028], ["Si", 0.875, 0.625, 0.2028], ["Si", 0.0, 0.25, 0.1623], ["Si", 0.25, 0.0, 0.1623], ["Si", 0.0, 0.75, 0.1623], ["Si", 0.25, 0.5, 0.1623], ["Si", 0.5, 0.25, 0.1623], ["Si", 0.75, 0.0, 0.1623], ["Si", 0.5, 0.75, 0.1623], ["Si", 0.75, 0.5, 0.1623], ["Si", 0.125, 0.125, 0.1217], ["Si", 0.375, 0.375, 0.1217], ["Si", 0.125, 0.625, 0.1217], ["Si", 0.375, 0.875, 0.1217], ["Si", 0.625, 0.125, 0.1217], ["Si", 0.875, 0.375, 0.1217], ["Si", 0.625, 0.625, 0.1217], ["Si", 0.875, 0.875, 0.1217], ["Si", 0.0011, 0.9992, 0.0809], ["Si", 0.2521, 0.25, 0.0812], ["Si", 0.9995, 0.4982, 0.0824], ["Si", 0.253, 0.7524, 0.08], ["Si", 0.4962, 0.0017, 0.0786], ["Si", 0.7517, 0.2469, 0.0813], ["Si", 0.4976, 0.4999, 0.0813], ["Si", 0.7507, 0.7467, 0.082], ["Si", 0.1243, 0.3746, 0.0429], ["Si", 0.3693, 0.1307, 0.0364], ["Si", 0.1225, 0.8723, 0.0395], ["Si", 0.3774, 0.6255, 0.0391], ["Si", 0.6236, 0.3714, 0.043], ["Si", 0.8751, 0.1232, 0.0399], ["Si", 0.6241, 0.8679, 0.0412], ["Si", 0.8801, 0.6239, 0.0422], ["Si", 0.0184, 0.2358, 0.0016], ["Si", 0.2157, 0.0244, 0.9997], ["Si", 0.9993, 0.7418, 0.9968], ["Si", 0.218, 0.5275, 0.004], ["Si", 0.52, 0.2413, 0.9984], ["Si", 0.7851, 0.9575, 0.0052], ["Si", 0.5344, 0.7156, 0.9989], ["Si", 0.7392, 0.5088, 0.0058], ["O", 0.4817, 0.6127, 0.5388], ["O", 0.7848, 0.3096, 0.5648], ["O", 0.1345, 0.6289, 0.4204], ["O", 0.3366, 0.3341, 0.7109], ["B", 0.8794, 0.9868, 0.8903], ["B", 0.9031, 0.4104, 0.9481], ["O", 0.7671, 0.0477, 0.8882], ["O", 0.9379, 0.1682, 0.627], ["O", 0.6377, 0.6098, 0.9917], ["O", 0.7939, 0.8971, 0.7901], ["O", 0.7066, 0.5145, 0.8525], ["O", 0.3921, 0.6486, 0.8995], ["B", 0.2136, 0.4626, 0.9252], ["O", 0.3737, 0.921, 0.8995], ["O", 0.8954, 0.8627, 0.0007], ["O", 0.8258, 0.2276, 0.4457], ["O", 0.2836, 0.5699, 0.5649], ["O", 0.327, 0.1782, 0.8273], ["B", 0.3118, 0.4542, 0.719], ["O", 0.6081, 0.1592, 0.4247], ["O", 0.8203, 0.9872, 0.7223], ["B", 0.3965, 0.0806, 0.8372], ["O", 0.8307, 0.1014, 0.5023], ["O", 0.6553, 0.3519, 0.8056], ["B", 0.9765, 0.1782, 0.8748], ["O", 0.5132, 0.0525, 0.7259], ["B", 0.3559, 0.6306, 0.5377], ["O", 0.6468, 0.6585, 0.4173], ["O", 0.9343, 0.6681, 0.8825], ["O", 0.3783, 0.8224, 0.767], ["B", 0.5727, 0.8526, 0.4708], ["B", 0.4736, 0.9743, 0.645], ["O", 0.2735, 0.225, 0.5042], ["O", 0.8444, 0.444, 0.8026], ["B", 0.1508, 0.3981, 0.7637], ["O", 0.6945, 0.1684, 0.7355], ["B", 0.298, 0.1631, 0.4695], ["P", 0.0334, 0.1371, 0.5943], ["O", 0.966, 0.3103, 0.9629], ["O", 0.8726, 0.1858, 0.6984], ["O", 0.7254, 0.9753, 0.9604], ["O", 0.6871, 0.8166, 0.4817], ["B", 0.2737, 0.2439, 0.7314], ["O", 0.6, 0.9989, 0.6379], ["B", 0.5299, 0.5273, 0.5637], ["O", 0.5699, 0.4192, 0.8994], ["B", 0.5858, 0.3167, 0.9215], ["B", 0.1601, 0.3234, 0.8703], ["O", 0.655, 0.8507, 0.5829], ["O", 0.1644, 0.861, 0.6552], ["O", 0.6539, 0.5005, 0.56], ["B", 0.4607, 0.0124, 0.9016], ["B", 0.3339, 0.4804, 0.5885], ["O", 0.0596, 0.4301, 0.5771], ["B", 0.9584, 0.5456, 0.8837], ["O", 0.3906, 0.9712, 0.8179], ["O", 0.6145, 0.1259, 0.9915], ["O", 0.3056, 0.7905, 0.445], ["O", 0.6058, 0.6325, 0.9019], ["O", 0.947, 0.4741, 0.9172], ["P", 0.0447, 0.9281, 0.6436], ["B", 0.3381, 0.3035, 0.8286], ["O", 0.9742, 0.1307, 0.5533], ["O", 0.2422, 0.37, 0.8432], ["O", 0.9533, 0.5217, 0.5233], ["B", 0.7884, 0.1089, 0.7211], ["B", 0.7329, 0.4365, 0.8211], ["O", 0.7934, 0.4435, 0.9657], ["O", 0.6006, 0.8156, 0.7759], ["P", 0.8688, 0.8722, 0.7496], ["O", 0.4814, 0.5158, 0.4499], ["O", 0.1827, 0.2761, 0.7581], ["O", 0.0865, 0.2602, 0.677], ["B", 0.5862, 0.1173, 0.7566], ["O", 0.5253, 0.0256, 0.9358], ["O", 0.5084, 0.3038, 0.9542], ["O", 0.5011, 0.6978, 0.7278], ["O", 0.0499, 0.4307, 0.7841], ["O", 0.1217, 0.382, 0.5121], ["O", 0.27, 0.966, 0.9591], ["B", 0.8735, 0.1264, 0.4648], ["O", 0.4594, 0.4637, 0.5903], ["B", 0.7205, 0.4014, 0.5639], ["B", 0.4067, 0.0723, 0.7077], ["O", 0.0941, 0.0126, 0.6059], ["O", 0.975, 0.7278, 0.9485], ["B", 0.5397, 0.3092, 0.7983], ["B", 0.387, 0.4337, 0.4524], ["O", 0.4732, 0.8094, 0.4907], ["B", 0.1494, 0.3596, 0.5933], ["B", 0.9326, 0.7567, 0.9117], ["B", 0.3251, 0.911, 0.79], ["O", 0.1373, 0.8123, 0.7271], ["O", 0.955, 0.0444, 0.4483], ["O", 0.3261, 0.7523, 0.6901], ["O", 0.3641, 0.3598, 0.4202], ["B", 0.6263, 0.5205, 0.8836], ["O", 0.8867, 0.8687, 0.9011], ["O", 0.8347, 0.6573, 0.4826], ["O", 0.1246, 0.6371, 0.6757], ["O", 0.0325, 0.0305, 0.6774], ["O", 0.39, 0.0223, 0.6693], ["O", 0.1373, 0.2299, 0.5928], ["O", 0.2014, 0.9297, 0.7854], ["B", 0.7578, 0.8809, 0.5623], ["O", 0.2606, 0.3952, 0.6063], ["O", 0.9588, 0.5045, 0.4524], ["O", 0.4033, 0.0974, 0.4644], ["O", 0.4945, 0.7466, 0.9529], ["O", 0.9988, 0.9305, 0.7659], ["O", 0.9351, 0.8602, 0.6333], ["O", 0.4402, 0.366, 0.8167], ["O", 0.1775, 0.3539, 0.9097], ["O", 0.4562, 0.8816, 0.6156], ["B", 0.2346, 0.3452, 0.5008], ["B", 0.3599, 0.7671, 0.481], ["O", 0.2138, 0.181, 0.4391], ["B", 0.2725, 0.6697, 0.9103], ["O", 0.1936, 0.5726, 0.9064], ["O", 0.9843, 0.0547, 0.8827], ["O", 0.2236, 0.4879, 0.7462], ["B", 0.0445, 0.4464, 0.5368], ["O", 0.8125, 0.7941, 0.5383], ["O", 0.5155, 0.2146, 0.7741], ["O", 0.1151, 0.1297, 0.9862], ["B", 0.7762, 0.7528, 0.5019], ["B", 0.9649, 0.4565, 0.8125], ["P", 0.183, 0.7502, 0.6884], ["O", 0.4731, 0.0901, 0.8703], ["O", 0.0016, 0.4892, 0.85], ["O", 0.2657, 0.4633, 0.9627], ["O", 0.3031, 0.1245, 0.7244], ["O", 0.8053, 0.9977, 0.5643], ["O", 0.8662, 0.2402, 0.8807], ["O", 0.5592, 0.9335, 0.4397], ["B", 0.4015, 0.661, 0.7068], ["B", 0.5806, 0.9071, 0.6096], ["O", 0.2992, 0.7, 0.5095], ["O", 0.2307, 0.7787, 0.925], ["O", 0.8472, 0.8532, 0.4167], ["B", 0.6673, 0.9185, 0.7852], ["B", 0.2932, 0.8876, 0.9284], ["B", 0.4947, 0.7849, 0.7577], ["B", 0.8642, 0.0742, 0.5394], ["B", 0.1153, 0.8911, 0.7594], ["B", 0.4995, 0.676, 0.9183], ["O", 0.316, 0.4311, 0.486], ["O", 0.3795, 0.5413, 0.6997], ["O", 0.6703, 0.227, 0.9128], ["O", 0.625, 0.0325, 0.7874], ["B", 0.6218, 0.0452, 0.9598], ["O", 0.1149, 0.6302, 0.9958], ["P", 0.988, 0.1709, 0.6743], ["B", 0.9171, 0.5624, 0.4863], ["B", 0.7654, 0.173, 0.8925], ["O", 0.0756, 0.2378, 0.8602]]}, "definitions": "The barrier for holes is the channel's valence edge less the insulator's, and that for electrons is the insulator's conduction edge less the channel's. By our own rule, the glass's valence edge passes over one filled level for every 20 anions, which in oxides usually puts it 0.2 to 0.7 eV under the highest, and with nitrogen can put it further. Its conduction edge passes over up to as many empty levels that are spread over fewer than ten atoms.", "run_times": ["r²SCAN and HSE06 on the channel's crystal in our DFT code (8 atoms): 26 s on 16 vCPUs (Intel Xeon).", "melt, quench and vibrations of the glass with PET-MAD, 6 runs (130 atoms): 2,866 to 3,003 s each on 4 vCPUs (AMD EPYC).", "r²SCAN relaxation of the glass in our DFT code, with no result: 2,467 s on 16 vCPUs (Intel Xeon).", "r²SCAN relaxation of the glass in our DFT code, 5 runs (130 atoms): 525 to 730 s each on 16 vCPUs (AMD EPYC, Intel Xeon).", "levels of the glass in our DFT code, once with HSE06 and twice with dielectric-dependent PBE0, 5 runs (130 atoms): 299 to 601 s each on 16 vCPUs (AMD EPYC, Intel Xeon).", "melt and quench of the insulator on the channel with PET-MAD, 10 runs (244 atoms): 558 to 1,752 s each on 16 vCPUs (AMD EPYC, Intel Xeon).", "r²SCAN relaxation of the stack in our DFT code, 10 runs (244 atoms): 106 to 374 s each on 16 vCPUs (AMD EPYC, Intel Xeon)."]}